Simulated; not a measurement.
{"formula": "CaMn3N3", "space_group": "P2_1/m", "property": "altermagnetism and spin splitting", "method": {"name": "r²SCAN", "program": "dft", "known_error": "Its classing of a given order agreed with a second analysis for all 137 antiferromagnets in our tests, so it is as sure as the calculated order and structure."}, "notes": ["These values belong to the calculated collinear order, which may well not be the real one, and another order would have others.", "The remaining notes are on the crystal's structure and ground state.", "r²SCAN can give a metal moments that are too large, or that the real one lacks, and can choose the wrong order.", "r²SCAN's large moments on Mn made several metals' volumes over 5% too large in our tests."], "caution": "The crystal's structure or ground state is in some doubt; see the notes after the results.", "structure": {"cell": {"a": 7.544, "b": 3.078, "c": 7.935, "beta": 118.48}, "sites": [["Ca", "2e", 0.1029, 0.25, 0.3735], ["Mn", "2e", 0.3195, 0.25, 0.8379], ["Mn", "2e", 0.507, 0.25, 0.3501], ["Mn", "2e", 0.8192, 0.25, 0.9341], ["N", "2e", 0.0867, 0.25, 0.8976], ["N", "2e", 0.6507, 0.25, 0.6527], ["N", "2e", 0.7608, 0.25, 0.3403]], "relaxed_in": "r²SCAN", "starting_structure": "a calculated one from the Alexandria database"}, "values": {"is_altermagnet": false, "largest_spin_moment_within_a_sphere_μB": 3.18}, "ground_state": {"method": "r²SCAN", "program": "dft", "energy_above_hull_meV_per_atom": 0, "magnetic_order": "antiferromagnetic"}, "notes_on_the_results": {"notes": ["In the calculated order, spins are opposed in all of the Mn1–Mn2 pairs at 2.86 Å and in all of the Mn3–Mn3 pairs at 2.86 Å. An element's sites are numbered as they come in the structure. The real crystal's pattern can be another.", "It isn't an altermagnet, since an inversion takes one spin's atoms to the other's, which makes the two spins' bands the same at every k-point. None of the orders that were searched is one.", "The remaining notes are on the crystal's structure and ground state.", "The crystal's relaxation moved far from the starting structure.", "Without a U, r²SCAN may turn an insulating nitride with moments into a metal: in our tests HSE06 opened a gap of over 0.3 eV in 12 of 40 such metals."]}}